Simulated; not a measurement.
{"formula": "LiNbO3", "space_group": "R3c", "property": "relaxed structure and ground state", "method": {"name": "BLYP", "program": "dft", "in_general": "The crystal is relaxed with density functional theory in a plane-wave PAW code, using BLYP, a GGA functional, with spin. DFT starts from a learned potential's guess (PET-MAD or PET-OMat) where that lies near the starting structure, and from the starting structure too where the guess goes far. A few collinear magnetic orders are tried wherever a moment survives, and the relaxation keeps the starting symmetry unless such an order lowers it. All this is at 0 K, for perfectly ordered crystals, without zero-point energy, spin–orbit coupling, a Hubbard U or long-range dispersion forces."}, "values": {"volume_Å3_per_atom": 11.2, "density_g_per_cm3": 4.38, "formation_energy_eV_per_atom": -2.737, "band_gap_eV": 3.47, "least_direct_gap_eV": 3.5, "magnetic_order": "none"}, "structure": {"cell": {"a": 5.234, "c": 14.166}, "sites": [["Li", "6a", 0, 0, 0], ["Nb", "6a", 0, 0, 0.2205], ["O", "18b", 0.0471, 0.3405, 0.2834]], "relaxed_in": "BLYP", "starting_structure": "a measured one from the Crystallography Open Database", "before_relaxation": {"space_group": "R3c", "cell": {"a": 5.151, "c": 13.865}, "sites": [["Li", "6a", 0, 0, 0], ["Nb", "6a", 0, 0, 0.2171], ["O", "18b", 0.0478, 0.3428, 0.2812]]}}, "measured": ["Measured at 300 K: a = 5.151 Å and c = 13.865 Å (Boysen and Altorfer, Acta Crystallographica B, 1994; COD 2101175). The relaxed volume is 5.5% larger. In the measured cell, the relaxed fractional coordinates put every atom within 0.03 Å of its measured place."], "notes_on_the_results": {"notes": ["Relaxed LiNbO₃: space group R3c, 10 atoms in the primitive cell, 11.20 Å³ per atom, 4.38 g/cm³", "Neighbours: Li has 6 O (3 at 2.10 and 3 at 2.31 Å) [LiO₆ octahedron, uneven bonds, angles 74 to 109°]. Nb has 6 O (3 at 1.90 and 3 at 2.18 Å) [NbO₆ octahedron, uneven bonds, angles 80 to 100°]. O has 2 Nb at 1.90 and 2.18 Å and 2 Li at 2.10 and 2.31 Å. The shortest Li–Nb distance is 3.12 Å, Li–Li 3.83 Å and Nb–Nb 3.83 Å.", "Formation energy: −2.737 eV per atom, from bcc Li (space group Im-3m), bcc Nb (space group Im-3m) and O₂ molecules.", "Magnetism: no moments survive from a start with parallel spins.", "Band gap (BLYP): 3.47 eV, indirect, from a point near k = (0, 0, 0.35) to a point near k = (0.22, 0.39, 1). The least direct gap is 3.50 eV, at Γ. Here k is in the reciprocal axes of the conventional cell."]}, "run_times": {"this_calculation": ["BLYP single point, 2 runs (10 atoms): 5 s (7×7×7 k-mesh) and 9 s (108 k-points, spin-polarised) on 4 vCPUs.", "BLYP relaxation (10 atoms, 108 k-points, 12 steps): 25 s on 4 vCPUs (AMD EPYC).", "BLYP single point with band energies, 2 runs (10 atoms, 108 k-points): 3 s (bands at 29 k-points) and 5 s (bands at 67 k-points) on 4 vCPUs (AMD EPYC).", "Together these used 3.1 vCPU-minutes."]}}